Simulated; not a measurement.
{"formula": "Ba2AuIn", "space_group": "P2_1/m", "property": "relaxed structure and formation energy", "method": {"name": "r²SCAN", "program": "dft", "known_error": "On alloys and other crystals with few anions or none in our tests, it missed measured formation enthalpies by 0.05 eV per atom and volumes by 1.5% on average. Its competing phases and elements may have used any of our builds. Put on one zero, their energies agreed within 0.13 meV per atom in nine of ten, but about one magnetic run in fifty ended in another state."}, "notes": ["A learned potential took the relaxation's first steps, and DFT finished it. No distortion of lower symmetry was looked for, except any that an order of spins or orbitals brings, so the crystal may be unstable against one.", "The values with spin–orbit coupling rest on a further run, with no atom moved. All the others leave it out.", "The hull is built from a list of measured and predicted phases of these elements, in the same method. Most of those were relaxed by a learned potential and then loosely by DFT, which in a few left the potential's cell as it was.", "In our tests the cohesive energies of 22 transition metals missed by 0.4 eV per atom on average, and a compound carries its elements' errors in proportion.", "The states at the Fermi level are averaged over about 0.1 eV.", "A label such as Ba1 counts that element's sites, in the structure's order.", "The formation energy is relative to bcc Ba, fcc Au and tetragonal In.", "Our list of phases has no other structure of this formula, so none was compared."], "values": {"formation_energy_eV_per_atom": -0.623, "energy_above_hull_meV_per_atom": 61, "cohesive_energy_eV_per_atom": 3.1, "band_gap_eV": 0.0, "states_at_fermi_level_per_eV_per_atom": 0.34, "unenhanced_sommerfeld_coefficient_mJ_per_K2_per_mol_of_atoms": 0.8, "density_g_per_cm3": 6.48, "volume_Å3_per_atom": 37.57, "magnetic_order": "none", "formation_energy_with_spin_orbit_eV_per_atom": -0.626, "band_gap_with_spin_orbit_eV": 0.0, "states_at_fermi_level_with_spin_orbit_per_eV_per_atom": 0.33, "dimensions_of_bonding": 3, "is_polar": false, "nearest_neighbours_Å": {"Au–In": 2.85, "Ba–Au": 3.36}, "neighbours": {"Ba1": "3 Au (1 at 3.36 and 2 at 3.81 Å), 4 In (1 at 3.49, 1 at 3.60 and 2 at 3.69 Å) and 6 Ba (2 at 4.09 and 4 at 4.36 Å)", "Ba2": "4 Au (1 at 3.39, 1 at 3.47 and 2 at 3.76 Å), 3 In (1 at 3.47 and 2 at 3.72 Å) and 6 Ba (4 at 4.34 and 2 at 4.36 Å)", "Au": "2 In at 2.85 Å (126° apart) and 7 Ba at 3.36 to 3.81 Å", "In": "2 Au at 2.85 Å (126° apart) and 7 Ba at 3.47 to 3.72 Å"}, "lowest_mixture_of_other_formulas": [{"formula": "BaAu", "space_group": "Pnma", "share_of_atoms": 0.5, "formation_energy_eV_per_atom": -0.789, "structure_is_from": "the Materials Project"}, {"formula": "BaIn", "space_group": "Cmcm", "share_of_atoms": 0.5, "formation_energy_eV_per_atom": -0.579, "structure_is_from": "the Materials Project"}], "energy_above_that_mixture_meV_per_atom": 61}, "structure": {"cell": {"a": 6.37, "b": 5.079, "c": 9.548, "beta": 103.32}, "sites": [["Ba", "2e", 0.2148, 0.25, 0.4396], ["Ba", "2e", 0.7219, 0.25, 0.9195], ["Au", "2e", 0.1677, 0.25, 0.7826], ["In", "2e", 0.6663, 0.25, 0.2722]], "relaxed_in": "r²SCAN", "before_relaxation": {"source": "a calculated one from the Alexandria database", "space_group": "P2_1/m", "cell": {"a": 6.507, "b": 5.051, "c": 9.611, "beta": 105.07}, "sites": [["Ba", "2e", 0.209, 0.25, 0.4334], ["Ba", "2e", 0.7219, 0.25, 0.9253], ["Au", "2e", 0.1635, 0.25, 0.7835], ["In", "2e", 0.6554, 0.25, 0.2762]]}}, "notes_on_the_results": {"notes": ["No moments survive from a start with parallel spins."]}, "run_times": {"relaxation_and_ground_state": ["The learned potential PET-MAD, first guess at the structure, which DFT may not use (8 atoms): 11 s on 4 vCPUs (AMD EPYC).", "r²SCAN single point, 2 runs (8 atoms): 18 s (120 k-points, light settings) and 23 s (36 k-points, spin-polarised) on 4 vCPUs (Intel Xeon).", "r²SCAN single point (8 atoms, 120 k-points, spin-polarised, light settings): 13 s on 16 vCPUs (Intel Xeon).", "r²SCAN relaxation, 2 runs (8 atoms): 30 s (280 k-points, 4 steps) and 35 s (120 k-points, 7 steps) on 16 vCPUs (Intel Xeon).", "r²SCAN single point with band energies (8 atoms, 144 k-points, bands at 227 k-points): 28 s on 16 vCPUs (Intel Xeon).", "r²SCAN single point with density of states (8 atoms, 72 k-points, 576-point k-mesh for the density of states): 15 s on 16 vCPUs (Intel Xeon).", "r²SCAN+SOC single point with density of states (8 atoms, 72 k-points, 576-point k-mesh for the density of states): 50 s on 16 vCPUs (Intel Xeon).", "Together these used 49 vCPU-minutes."]}}